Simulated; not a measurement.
{"material": "Fm-3m Pt(110) on P2₁/c Pt₅Se₄(001)", "family": "joints between two conductors", "design": {"substrate": "Pt5Se4", "film": "Pt", "fit": 1}, "method": "One abrupt interface between two stoichiometric slabs in vacuum, at 0 K, with the film strained to the substrate. Indices are on the axes of each space group's standard setting. Each crystal was relaxed beforehand in r²SCAN+rVV10 in VASP. The learned potential PET-MAD ranked its faces and endings, and with D3 chose the arrangement, and but for magnetic metals and some other magnets set the film's thinning and inner displacements and each slab's far face, which DFT holds as they are. r²SCAN+rVV10 in our DFT code (PAW, 480 eV, dipole correction) relaxed up to 6 Å on each side of the interface, and the same atoms of each slab alone, for up to three pairs of endings. The values are those of the pair with the highest work of separation less the cost of its two cuts, which is the potential's less what the bare slabs gain in DFT.", "check_against_measurements": {"summary": "The works were compared with published values for 30 pairs. The 6 pairs of solid elements, whose values rest on estimated surface energies, were 0.27 J/m² off (root mean square), but the 24 of a metal on a carbide, nitride or boride, mostly measured as liquid drops and then raised by 28% (the median by which the solid metals' calculated surface energies exceed their liquids' measured surface tensions), were 1.3 J/m² too high on average, and their differences hardly beat predicting none (1.15 against 1.26 J/m²). The work functions of 41 faces, nearly all of elements, were 0.31 eV off, and 0.11 eV too low on average. Works between other compounds, and the distance, are unchecked. About a fifth of the library was added after this comparison: most of its magnets, ordered alloys and semimetals, every crystal of over 24 atoms, and those with Pr, Nd or a noble gas.", "properties": {"work of separation": {"bar": "missed, with an error in a change of 1.18 J/m², against a bar of 0.45 and 1.44 for predicting no change", "least_change_taken_as_resolved": "1.45 J/m²"}, "contact potential": {"bar": "missed, with an error in a change of 0.41 eV, against a bar of 0.30 and 0.82 for predicting no change", "least_change_taken_as_resolved": "0.45 eV"}}}, "warnings": ["Nothing tests how far the two crystals would react in time, or whether this interface could be grown. Other faces, endings or oxygen contents can give very different values."], "substrate": {"formula": "Pt5Se4", "space_group": "P2_1/c", "lattice_lengths_A": [6.603, 4.636, 11.174], "face": "(001)", "cells_in_the_ending": 1, "outer_planes_before_relaxing": "Pt, Se₂ at 0.3 Å, Pt₃ at 1.9 Å", "on_the_relaxed_bare_face": "each element's outermost atom lies at a depth of 0.0 Å for Pt and 0.0 Å for Se", "bare_work_function_eV": 5.35}, "film": {"formula": "Pt", "space_group": "Fm-3m", "lattice_lengths_A": [3.935, 3.935, 3.935], "face": "(110)", "cells_in_the_ending": 1, "outer_planes_before_relaxing": "Pt, Pt at 1.4 Å, Pt at 2.8 Å", "note": "The lattice lengths are the unstrained crystal's, and the bare levels the strained film's.", "bare_work_function_eV": 5.58}, "fit": "3 cells of Pt(110) on 1 of Pt₅Se₄(001), with [1-1-2] along [010], in 30.6 Å² and 54 atoms; the film is strained by −3.1% and −3.8% in the plane and +6.8% along its normal", "values": {"work_of_separation_J_per_m2": 2.6, "shortest_distance_across_A": 2.46, "contact_potential_eV": 0.23}, "standard_errors": {}, "definitions": {"work_of_separation_J_per_m2": "The energy to part the interface into two relaxed slabs, with the film still strained.", "shortest_distance_across_A": "The shortest distance between an atom of the substrate and one of the film.", "contact_potential_eV": "The film's work function less the substrate's, on the bare faces that join."}, "search": ["the learned potential PET-MAD, with D3's dispersion, relaxed 32 placings, and has a work of separation of 2.76 J/m² for this one", "Pt₅Se₄ ends, before relaxing and in one cell of its face, in Pt, Se₂ at 0.3 Å, Pt₃ at 1.9 Å"], "other_endings": [], "bonding": "shortest distance across 2.46 Å (Pt–Se, the film's atom first); contacts within 1.17 times their covalent radii and 0.7 Å of both atoms' shortest: Pt–Se 13.1 per nm² at 2.46–2.75 Å, Pt–Pt 6.5 per nm² at 2.66–2.67 Å", "structure": {"cell_A": [[4.636, 0.0, 0.0], [0.0, 6.603, 0.0], [0.0, 0.0, 40.96]], "symbols": "Pt Se Se Pt Pt Pt Se Se Pt Pt Se Se Pt Pt Pt Se Se Pt Pt Se Se Pt Pt Pt Se Se Pt Pt Pt Pt Pt Pt Pt Pt Pt Pt Pt Pt Pt Pt Pt Pt Pt Pt Pt Pt Pt Pt Pt Pt Pt Pt Pt Pt", "substrate_atoms": 27, "positions_from_the_learned_potential_A": [[0.76, 4.37, 6.54], [2.16, 6.33, 6.55], [4.0, 2.39, 6.64], [3.81, 5.49, 8.23], [2.36, 3.25, 8.26], [0.77, 1.09, 8.19], [0.61, 4.18, 9.78], [2.47, 0.22, 9.78], [3.88, 2.18, 10.1], [1.56, 5.49, 11.79], [0.18, 0.87, 12.1], [2.94, 3.5, 12.16], [3.1, 6.58, 13.66], [0.0, 4.4, 13.68], [1.54, 2.21, 13.71], [1.69, 5.29, 15.2], [4.46, 1.32, 15.27], [3.07, 3.31, 15.58], [0.76, 6.56, 17.22], [2.21, 1.89, 17.59], [4.04, 4.57, 17.6], [3.92, 1.05, 19.14], [2.33, 5.49, 19.07], [0.83, 3.27, 19.09], [0.72, 6.34, 20.77], [2.44, 2.53, 20.92], [3.91, 4.42, 20.86], [2.36, 5.55, 34.42], [0.04, 5.55, 33.08], [3.9, 1.15, 31.55], [0.04, 5.55, 30.05], [2.36, 5.55, 28.56], [0.04, 5.55, 27.08], [2.35, 5.55, 25.57], [4.63, 5.56, 24.06], [2.31, 5.59, 22.62], [3.9, 1.14, 34.42], [1.58, 1.14, 33.08], [0.81, 3.35, 31.55], [1.58, 1.15, 30.05], [3.9, 1.15, 28.56], [1.58, 1.14, 27.08], [3.9, 1.15, 25.59], [1.57, 1.14, 24.09], [3.89, 1.14, 22.54], [0.81, 3.35, 34.42], [3.13, 3.34, 33.08], [2.35, 5.55, 31.55], [3.13, 3.35, 30.05], [0.81, 3.35, 28.56], [3.12, 3.35, 27.08], [0.81, 3.35, 25.58], [3.16, 3.34, 24.09], [0.86, 3.31, 22.66]], "relaxed_positions_A": [[0.76, 4.37, 6.54], [2.16, 6.33, 6.55], [4.0, 2.39, 6.64], [3.81, 5.49, 8.23], [2.36, 3.25, 8.26], [0.77, 1.09, 8.19], [0.61, 4.18, 9.78], [2.47, 0.22, 9.78], [3.88, 2.18, 10.1], [1.56, 5.49, 11.79], [0.18, 0.87, 12.1], [2.94, 3.5, 12.16], [3.1, 6.58, 13.66], [0.0, 4.4, 13.68], [1.54, 2.21, 13.71], [1.69, 5.29, 15.2], [4.46, 1.32, 15.27], [3.07, 3.31, 15.58], [0.76, 6.58, 17.23], [2.21, 1.91, 17.61], [4.04, 4.58, 17.59], [3.91, 1.04, 19.18], [2.34, 5.48, 19.06], [0.81, 3.27, 19.1], [0.73, 6.3, 20.75], [2.4, 2.54, 20.95], [3.9, 4.4, 20.88], [2.34, 5.53, 34.41], [0.02, 5.53, 33.07], [3.88, 1.13, 31.54], [0.02, 5.54, 30.04], [2.33, 5.54, 28.56], [0.02, 5.54, 27.07], [2.32, 5.54, 25.59], [4.6, 5.56, 24.07], [2.28, 5.59, 22.65], [3.88, 1.13, 34.41], [1.56, 1.13, 33.07], [0.79, 3.34, 31.54], [1.56, 1.14, 30.04], [3.88, 1.14, 28.56], [1.57, 1.13, 27.08], [3.88, 1.13, 25.61], [1.56, 1.13, 24.14], [3.87, 1.13, 22.55], [0.79, 3.33, 34.41], [3.11, 3.33, 33.07], [2.33, 5.54, 31.54], [3.11, 3.34, 30.04], [0.79, 3.34, 28.56], [3.1, 3.34, 27.08], [0.79, 3.34, 25.61], [3.15, 3.32, 24.11], [0.85, 3.3, 22.7]], "largest_force_eV_per_A": 0.015}, "run_times": ["structure search with the learned potential PET-MAD and D3 (54 atoms): 75 s on 16 vCPUs (AMD EPYC).", "r²SCAN+rVV10 relaxation of a slab in our DFT code, 3 runs (27 to 54 atoms): 47 to 124 s each on 16 vCPUs (AMD EPYC).", "r²SCAN+rVV10 single point of a slab in our DFT code, 3 runs (27 to 54 atoms): 39 to 167 s each on 16 vCPUs (AMD EPYC)."]}